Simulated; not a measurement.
{"formula": "C12H18Cl2N2O2", "space_group": "P-1", "property": "orbital make-up of the electronic states", "method": {"name": "r²SCAN+rVV10, with Löwdin's projections of the states", "program": "our DFT code", "known_error": "In our tests on 61 crystals, our DFT code and VASP agreed within 0.05 eV on a centre and 1 point on a share nine times in ten, but another choice of orbitals often changes a share by 10 to 60% of itself, and typically moves a centre by 0.1 eV, or by 0.3 for an early metal's d and 0.7 for a metal's p."}, "notes": ["Our DFT code projects the states on free atoms' orbitals, made orthogonal by Löwdin's method, and our own script averages over energy, so counts and shares are approximate.", "A shell's centre is the mean energy of the middle 80% of its filled states, over all its element's atoms, and its marks are the means around their 10% and 90% points. Its count includes its share of the bonds, so a formally empty shell has one too.", "Energies are from the valence-band top, and states are counted down to −12 eV. A shell may have gaps between its marks, so its centre is a mean and needn't be a level. Weight in a distant band can pull a mark far out, and the centre too.", "The shares of the highest filled and the lowest empty state are means over any states that are degenerate with them. Those within 0.3 eV can differ, since a flatter band nearby can outweigh that state.", "The rest of the states lies in shells that aren't named, such as most elements' outer s, or in no orbital, as between the atoms.", "The remaining notes are on the crystal's structure and ground state.", "In a crystal of molecules, the gap in r²SCAN+rVV10 was typically 35 to 45% narrower than by G₀W₀ in our tests."], "caution": "Some of these results are doubtful; see the notes after them.", "structure": {"cell": {"a": 5.317, "b": 7.073, "c": 9.62, "alpha": 105.28, "beta": 101.75, "gamma": 97.45}, "sites": [["C", "2i", 0.0138, 0.3995, 0.4512], ["C", "2i", 0.1323, 0.6013, 0.8051], ["C", "2i", 0.3149, 0.6576, 0.9398], ["C", "2i", 0.3896, 0.1717, 0.1653], ["C", "2i", 0.4204, 0.7714, 0.7024], ["C", "2i", 0.4421, 0.2281, 0.0447], ["H", "2i", 0.0112, 0.7178, 0.4962], ["H", "2i", 0.0609, 0.4902, 0.2176], ["H", "2i", 0.1679, 0.1223, 0.6862], ["H", "2i", 0.1269, 0.8814, 0.3138], ["H", "2i", 0.2051, 0.4101, 0.4264], ["H", "2i", 0.2049, 0.0812, 0.1593], ["H", "2i", 0.2695, 0.6151, 0.0335], ["H", "2i", 0.2966, 0.1821, 0.9388], ["H", "2i", 0.4463, 0.812, 0.6042], ["O", "2i", 0.0202, 0.0542, 0.7121], ["N", "2i", 0.1873, 0.66, 0.6904], ["Cl", "2i", 0.462, 0.7299, 0.3341]], "relaxed_in": "r²SCAN+rVV10", "starting_structure": "a measured one from the Crystallography Open Database"}, "values": {"filled_shells": {"C 2p": {"electrons_per_atom": 2.8, "centre_eV": -5.05, "lower_mark_eV": -9.5, "upper_mark_eV": -1.6}, "H 1s": {"electrons_per_atom": 0.6, "centre_eV": -5.68, "lower_mark_eV": -9.4, "upper_mark_eV": -3.4}, "O 2p": {"electrons_per_atom": 5.0, "centre_eV": -3.01, "lower_mark_eV": -6.8, "upper_mark_eV": -0.7}, "N 2p": {"electrons_per_atom": 2.9, "centre_eV": -6.29, "lower_mark_eV": -11.3, "upper_mark_eV": -2.2}, "Cl 3p": {"electrons_per_atom": 5.7, "centre_eV": -0.25, "lower_mark_eV": -0.8, "upper_mark_eV": -0.1}}, "shares_within_0.3_eV_of_the_valence_band_top_percent": {"Cl 3p": 89, "O 2p": 5, "C 2p": 4, "H 1s": 1, "the rest": 1}, "shares_within_0.3_eV_of_the_conduction_band_bottom_percent": {"C 2p": 75, "N 2p": 19, "H 1s": 1, "Cl 3p": 1, "the rest": 4}, "shares_of_the_highest_filled_state_percent": {"Cl 3p": 90, "C 2p": 4, "O 2p": 4, "the rest": 2}, "shares_of_the_lowest_empty_state_percent": {"C 2p": 74, "N 2p": 20, "H 1s": 1, "the rest": 4}}, "ground_state": {"method": "r²SCAN+rVV10", "program": "our DFT code", "energy_above_hull_meV_per_atom": 183, "magnetic_order": "none"}, "notes_on_the_results": {"notes": ["What a shell has below the lowest energy that is counted, as in the 2s bands of N, O and F, is left out, so its count can be short. That limit may run through a band here, so the marks and centres of N 2p may depend on it.", "The remaining notes are on the crystal's structure and ground state.", "Its volume ends 7% smaller than in the measured structure from which it began. The calculation leaves out thermal and zero-point expansion."]}, "run_times": {"this_property": ["Our DFT code, r²SCAN+rVV10 single point with density of states (36 atoms, 60 k-points, 693-point k-mesh for the density of states): 61 s on 16 vCPUs (AMD EPYC)."]}}